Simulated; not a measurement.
{"material": "amorphous Nb₀.₆Ba₀.₄O₁.₃₈N₀.₃₅ on InGaSb₂", "family": "amorphous insulators on silicon, germanium and other cubic channels", "design": {"channel": "InGaSb2", "host": "Nb", "guest": "Ba", "share": 0.4, "nitrogen": 0.2}, "what": "one cell of amorphous Nb₀.₆Ba₀.₄O₁.₃₈N₀.₃₅", "formula": "Ba14Nb21N11O50", "method": "Quenched from the melt with the learned potential PET-MAD, which also gave the vibrations, and relaxed with its cell in r²SCAN (our DFT code). The gap with vibrations is from one snapshot, so its difference from the gap at rest is noisy. A gap is at Γ. It passes over one filled level for every 20 anions, and up to as many empty ones that are spread over fewer than ten atoms. The optical permittivity is from r²SCAN in VASP.", "check_against_measurements": {"summary": "This method failed its check, against internal photoemission from one group on 12 channels and photoemission from seven groups on silicon. Between channels, a change in the insulator's conduction edge over the channel's valence edge was 0.68 eV off (root mean square), where 0.5 was allowed and predicting no change gives 0.70. A change of insulator was 0.69 eV off for electrons, against 0.64, and 0.87 for holes, against 0.92. Without silica, both were about twice as far off as predicting no change. Against internal photoemission, the conduction edges of insulators other than silica lay 0.5 eV too low on silicon, on average, and 0.5 eV too high on germanium. Barriers for holes were 0.7 eV too high on average, and Al₂O₃'s and HfO₂'s on silicon 0.9 to 2.3 eV too high. Nine of the alloy channels weren't compared, SiGe among them. The channel's gap, which the barrier for electrons subtracts, is unchecked, as are the density, the permittivity and the bonds.", "properties": {}}, "caveats": ["By our own rule, a cell is partly crystallised if its cations' strongest Bragg peak is over half a perfect crystal's. Glassy ones have 0.15 to 0.4 of it, and some lie between.", "The hybrid's gaps of these glasses can miss those of real films by about 2 eV either way. Silica's is 9.9 eV against a measured 8.9 (Afanas'ev and Stesmans, 2000)."], "quench_ps": 14.1, "partly_crystallised": false, "gap_ev": {"r2scan": 3.104, "hse06": 3.925, "dielectric_dependent_pbe0": 4.721, "dielectric_dependent_pbe0_with_vibrations": 4.542}, "cations": {"Ba": {"anions_around": 6.5, "median_bond_angstrom": 2.752}, "Nb": {"anions_around": 4.714, "median_bond_angstrom": 1.929}}, "largest_force_left_ev_angstrom": 0.053, "structure_from_learned_potential": {"lattice_angstrom": [[12.152, 0.0, 0.0], [0.0, 12.152, 0.0], [0.0, 0.0, 12.152]], "sites_fractional": [["Ba", 0.0811, 0.6478, 0.6507], ["O", 0.4148, 0.4193, 0.4508], ["N", 0.2698, 0.8319, 0.7498], ["O", 0.7264, 0.621, 0.18], ["Ba", 0.7695, 0.1352, 0.9308], ["Nb", 0.7558, 0.7656, 0.1198], ["Nb", 0.1816, 0.1565, 0.3941], ["Nb", 0.1787, 0.6323, 0.3657], ["O", 0.2224, 0.6226, 0.9922], ["O", 0.5463, 0.1886, 0.3182], ["N", 0.3632, 0.8569, 0.177], ["Nb", 0.6722, 0.4446, 0.7493], ["O", 0.3805, 0.2127, 0.1285], ["O", 0.3021, 0.5618, 0.2857], ["N", 0.2473, 0.0374, 0.315], ["Nb", 0.5147, 0.1553, 0.1755], ["Nb", 0.2508, 0.1573, 0.6942], ["O", 0.1231, 0.5419, 0.4713], ["Ba", 0.6365, 0.9831, 0.3897], ["Nb", 0.2835, 0.4342, 0.7783], ["O", 0.8496, 0.7123, 0.0165], ["O", 0.0151, 0.8311, 0.7692], ["O", 0.5376, 0.5396, 0.2724], ["O", 0.41, 0.7874, 0.9528], ["Nb", 0.1456, 0.9126, 0.7787], ["Ba", 0.2082, 0.0787, 0.0931], ["O", 0.1417, 0.0272, 0.6712], ["O", 0.5715, 0.042, 0.5832], ["Nb", 0.6404, 0.6513, 0.3223], ["Ba", 0.6328, 0.4497, 0.0731], ["Ba", 0.4343, 0.7664, 0.6066], ["O", 0.1847, 0.2677, 0.2968], ["O", 0.2026, 0.96, 0.9144], ["O", 0.8641, 0.6548, 0.637], ["Ba", 0.4967, 0.2472, 0.5295], ["Ba", 0.793, 0.7739, 0.8193], ["O", 0.5419, 0.6521, 0.4483], ["Nb", 0.7217, 0.6396, 0.5879], ["O", 0.598, 0.1256, 0.8145], ["N", 0.0287, 0.1221, 0.4255], ["Ba", 0.0669, 0.7262, 0.088], ["O", 0.2032, 0.79, 0.3567], ["O", 0.2796, 0.3835, 0.9193], ["O", 0.0505, 0.9342, 0.1357], ["O", 0.2616, 0.1796, 0.5317], ["Nb", 0.6051, 0.0062, 0.7247], ["Nb", 0.8137, 0.2689, 0.6264], ["O", 0.4429, 0.5454, 0.0262], ["O", 0.8297, 0.327, 0.0318], ["N", 0.419, 0.0046, 0.9888], ["O", 0.1397, 0.4686, 0.7415], ["O", 0.8845, 0.1844, 0.7346], ["Nb", 0.3624, 0.6327, 0.936], ["O", 0.9445, 0.1269, 0.0937], ["Nb", 0.4755, 0.8891, 0.0784], ["Ba", 0.9279, 0.0056, 0.616], ["O", 0.8301, 0.888, 0.4673], ["N", 0.8716, 0.8212, 0.2307], ["O", 0.7513, 0.9708, 0.7496], ["O", 0.8134, 0.3966, 0.7728], ["N", 0.7722, 0.6453, 0.4181], ["O", 0.0871, 0.5931, 0.2499], ["O", 0.5116, 0.8907, 0.7796], ["O", 0.8129, 0.936, 0.05], ["O", 0.0622, 0.341, 0.0737], ["Nb", 0.8901, 0.1696, 0.3766], ["N", 0.7987, 0.1636, 0.504], ["Ba", 0.4456, 0.2343, 0.9066], ["Ba", 0.0063, 0.3465, 0.8494], ["Ba", 0.253, 0.4195, 0.1338], ["N", 0.8982, 0.299, 0.2808], ["Nb", 0.3715, 0.9352, 0.8513], ["O", 0.6231, 0.8085, 0.0501], ["O", 0.3451, 0.3028, 0.7044], ["O", 0.6615, 0.3022, 0.6544], ["Nb", 0.3142, 0.8958, 0.3224], ["O", 0.6499, 0.5011, 0.5904], ["O", 0.9062, 0.3669, 0.5615], ["Nb", 0.8747, 0.7722, 0.3866], ["O", 0.8353, 0.0546, 0.28], ["O", 0.6077, 0.224, 0.0774], ["N", 0.3597, 0.0681, 0.7624], ["O", 0.6531, 0.7675, 0.6219], ["O", 0.0084, 0.7234, 0.4313], ["N", 0.362, 0.5696, 0.789], ["Ba", 0.9394, 0.4807, 0.3931], ["O", 0.641, 0.7934, 0.2753], ["O", 0.3205, 0.6385, 0.4787], ["Nb", 0.9353, 0.2799, 0.1287], ["O", 0.4273, 0.8946, 0.4207], ["O", 0.5875, 0.3988, 0.8661], ["Nb", 0.4194, 0.552, 0.3939], ["O", 0.552, 0.0007, 0.176], ["O", 0.1595, 0.2122, 0.7967], ["Nb", 0.9077, 0.9728, 0.1617], ["O", 0.6911, 0.598, 0.7675]]}, "structure_after_r2scan": {"lattice_angstrom": [[12.116, 0.149, 0.069], [0.149, 12.149, 0.056], [0.069, 0.056, 12.096]], "sites_fractional": [["Ba", 0.0876, 0.6614, 0.641], ["O", 0.4374, 0.4316, 0.4968], ["N", 0.2726, 0.8391, 0.7503], ["O", 0.7347, 0.6093, 0.1901], ["Ba", 0.7651, 0.1291, 0.9188], ["Nb", 0.7617, 0.7532, 0.1229], ["Nb", 0.1719, 0.1439, 0.3967], ["Nb", 0.1806, 0.6031, 0.3625], ["O", 0.2223, 0.6238, 0.9976], ["O", 0.5501, 0.1726, 0.3117], ["N", 0.3758, 0.8836, 0.1825], ["Nb", 0.6644, 0.4699, 0.7488], ["O", 0.392, 0.2024, 0.1219], ["O", 0.3087, 0.5173, 0.3013], ["N", 0.2225, 0.0086, 0.3351], ["Nb", 0.5289, 0.1455, 0.1655], ["Nb", 0.2437, 0.1689, 0.6899], ["O", 0.1157, 0.5255, 0.4733], ["Ba", 0.6295, 0.9589, 0.3821], ["Nb", 0.2833, 0.4392, 0.7774], ["O", 0.8671, 0.6956, 0.0306], ["O", 0.0221, 0.8401, 0.7718], ["O", 0.5492, 0.5218, 0.2906], ["O", 0.4127, 0.7832, 0.9611], ["Nb", 0.1493, 0.9227, 0.785], ["Ba", 0.2221, 0.0694, 0.1113], ["O", 0.1384, 0.0357, 0.6727], ["O", 0.5843, 0.0358, 0.5716], ["Nb", 0.6397, 0.6472, 0.3263], ["Ba", 0.6337, 0.4479, 0.0773], ["Ba", 0.432, 0.7436, 0.6246], ["O", 0.1875, 0.2362, 0.2803], ["O", 0.2059, 0.9587, 0.9254], ["O", 0.8701, 0.6846, 0.6396], ["Ba", 0.5079, 0.2363, 0.5274], ["Ba", 0.8189, 0.7794, 0.84], ["O", 0.5293, 0.6643, 0.4405], ["Nb", 0.7244, 0.6703, 0.6004], ["O", 0.5945, 0.112, 0.792], ["N", 0.0154, 0.1319, 0.4273], ["Ba", 0.0807, 0.7312, 0.1132], ["O", 0.2077, 0.7549, 0.3062], ["O", 0.2802, 0.3831, 0.9167], ["O", 0.0433, 0.9417, 0.1461], ["O", 0.2579, 0.1797, 0.5273], ["Nb", 0.615, 0.9871, 0.7106], ["Nb", 0.8051, 0.2888, 0.6256], ["O", 0.4399, 0.5411, 0.036], ["O", 0.8301, 0.3381, 0.0201], ["N", 0.44, 0.0029, 0.9849], ["O", 0.1409, 0.4859, 0.7449], ["O", 0.8723, 0.2014, 0.7356], ["Nb", 0.3631, 0.6309, 0.9432], ["O", 0.917, 0.1237, 0.0848], ["Nb", 0.4891, 0.8847, 0.0749], ["Ba", 0.9289, 0.0214, 0.6192], ["O", 0.846, 0.8951, 0.4714], ["N", 0.8606, 0.8219, 0.2373], ["O", 0.7619, 0.9654, 0.7543], ["O", 0.8047, 0.4212, 0.7723], ["N", 0.7685, 0.6623, 0.4257], ["O", 0.0965, 0.5571, 0.2442], ["O", 0.5062, 0.8906, 0.7729], ["O", 0.8181, 0.9233, 0.0418], ["O", 0.0603, 0.3211, 0.0673], ["Nb", 0.8752, 0.173, 0.3724], ["N", 0.7863, 0.1873, 0.503], ["Ba", 0.4537, 0.2364, 0.8974], ["Ba", 0.9964, 0.3673, 0.8475], ["Ba", 0.2467, 0.4063, 0.1321], ["N", 0.8864, 0.299, 0.2724], ["Nb", 0.3725, 0.9413, 0.8527], ["O", 0.6369, 0.7946, 0.0381], ["O", 0.3425, 0.3049, 0.7017], ["O", 0.6525, 0.3313, 0.6533], ["Nb", 0.3076, 0.8751, 0.3263], ["O", 0.6455, 0.5374, 0.593], ["O", 0.8992, 0.3877, 0.5675], ["Nb", 0.881, 0.7751, 0.3918], ["O", 0.8241, 0.0526, 0.2831], ["O", 0.6178, 0.2236, 0.0691], ["N", 0.3431, 0.0747, 0.7735], ["O", 0.649, 0.8027, 0.6144], ["O", 0.0189, 0.7126, 0.4168], ["N", 0.366, 0.5709, 0.792], ["Ba", 0.9289, 0.4805, 0.3856], ["O", 0.6204, 0.7801, 0.2575], ["O", 0.3106, 0.6361, 0.475], ["Nb", 0.9263, 0.2758, 0.1191], ["O", 0.4116, 0.8758, 0.4323], ["O", 0.582, 0.4186, 0.8661], ["Nb", 0.4248, 0.5442, 0.4059], ["O", 0.5806, 0.9946, 0.1596], ["O", 0.1415, 0.2316, 0.7778], ["Nb", 0.8973, 0.9734, 0.1596], ["O", 0.6907, 0.6266, 0.7678]]}, "run_times": ["r²SCAN and HSE06 on the channel's crystal in our DFT code (8 atoms): 296 s on 16 vCPUs (Intel Xeon).", "melt, quench and vibrations of the glass with PET-MAD, 6 runs (96 atoms): 869 to 2,609 s each on 4 vCPUs (AMD EPYC, Intel Xeon).", "r²SCAN relaxation of the glass in our DFT code, 6 runs (96 atoms): 337 to 825 s each on 16 vCPUs (AMD EPYC, Intel Xeon).", "levels of the glass in our DFT code, once with HSE06 and twice with dielectric-dependent PBE0, 6 runs (96 atoms): 291 to 549 s each on 16 vCPUs (AMD EPYC).", "melt and quench of the insulator on the channel with PET-MAD, 10 runs (257 atoms): 1,080 to 1,314 s each on 16 vCPUs (AMD EPYC).", "r²SCAN relaxation of the stack in our DFT code, 10 runs (257 atoms): 516 to 877 s each on 16 vCPUs (AMD EPYC, Intel Xeon)."]}